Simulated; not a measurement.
{"formula": "GdY3O6", "space_group": "C2", "property": "lattice thermal conductivity", "of": {"temperature_K": 600}, "method": {"name": "the phonons' Boltzmann equation with three-phonon, four-phonon and isotope scattering but none by spins, and wave-like tunnelling between branches, on forces from r²SCAN", "program": "The DFT code, phono3py 4.13 and FourPhonon 1.3, with our own scripts for the force constants", "known_error": "In our test of r²SCAN near 300 K on 44 crystals that are bonded in three dimensions, it lay typically 13% above single crystals' measured values and 50% above polycrystals', and one in ten was off by a factor of 2. None of those was a metal or a magnet, or held hydrogen."}, "notes": ["Gd and Y are ordered here on sites with like surroundings, over which a real sample may mix them at random. The conductivity is the ordered model's. Scattering by disorder is left out, so the disordered alloy's may be several times lower, above all where it mixes unlike masses.", "The conductivity is a mean over directions, for the perfect lattice as it is at 0 K, whether or not that survives to this temperature.", "The force constants were fitted to the forces in 142 randomly displaced supercells, with Born charges found by perturbation theory with PBEsol, on the crystal as relaxed in that.", "The forces are those of the ferrimagnetic state that was calculated, at 0 K. Heat that the spins carry is left out, and so is their scattering of phonons. That scattering would lower the lattice's part, above all where the spins are disordered. In our test at 300 K, MnF₂, MnO and MnTe, and NiO and Fe₂O₃ with a U, came out at 0.7 to 1.4 times their measured conductivities, but Cr₂O₃ at 3.4 times.", "The strongest bonds set the cubic forces' share, which says little of a loosely held atom.", "The carriers' medians are weighted by the heat that each mode carries, and that of the free path needn't be the product of the other two. These medians follow whichever modes still carry the heat, so more scattering can raise them.", "Branches are counted from the lowest at each wavevector.", "The phonons' mesh has 150 wavevectors, and a listed mode's share of the heat is that of all its equivalent wavevectors together. The modes nearest Γ also stand for the longer waves that the mesh misses, so their shares, and those of the lowest frequencies, depend on the mesh.", "Tunnelling between branches is in the conductivity, and is left out of the shares of the heat and of the medians.", "An element's sites are numbered in the order in which the structure lists them.", "The heat capacity and the diffusivity too are the vibrations' alone.", "Wavevectors q are in the reciprocal axes of the conventional cell.", "The remaining notes are on the crystal's structure and ground state.", "The gap in r²SCAN is typically 20 to 30% too narrow, by our tests.", "r²SCAN can choose the wrong magnetic order, or give one to a crystal that really has none."], "caution": "The crystal's structure or ground state is in some doubt; see the notes after the results.", "structure": {"cell": {"a": 15.073, "b": 10.658, "c": 10.653, "beta": 134.97}, "sites": [["Gd", "2a", 0, 0, 0], ["Gd", "2a", 0, 0.4985, 0], ["Gd", "4c", 0.0322, 0.7174, 0.7814], ["Y", "2b", 0, 0.4344, 0.5], ["Y", "2b", 0, 0.9358, 0.5], ["Y", "4c", 0.0329, 0.2174, 0.2837], ["Y", "4c", 0.2478, 0.2166, 0.7483], ["Y", "4c", 0.2498, 0.218, 0.2498], ["Y", "4c", 0.2496, 0.4673, 0.9665], ["Y", "4c", 0.2496, 0.9673, 0.5318], ["O", "4c", 0.1084, 0.0876, 0.5098], ["O", "4c", 0.1103, 0.3457, 0.2104], ["O", "4c", 0.1109, 0.5866, 0.707], ["O", "4c", 0.1127, 0.8467, 0.0149], ["O", "4c", 0.1189, 0.3163, 0.7594], ["O", "4c", 0.1211, 0.1202, 0.9787], ["O", "4c", 0.121, 0.8177, 0.4821], ["O", "4c", 0.1232, 0.6188, 0.264], ["O", "4c", 0.1518, 0.3579, 0.5221], ["O", "4c", 0.1528, 0.0782, 0.2837], ["O", "4c", 0.1523, 0.8598, 0.7815], ["O", "4c", 0.1534, 0.5764, 0.0231]], "relaxed_in": "r²SCAN", "starting_structure": "a guess, made by putting other elements into another crystal's structure, and relaxing or resizing it with learned potentials"}, "values": {"conductivity_W_per_m_K": 4.9, "conductivity_by_axis_W_per_m_K": {"a": 4.7, "b": 4.9, "c": 4.8}, "principal_conductivities_W_per_m_K": [4.7, 4.9, 5.0], "isotopically_pure_conductivity_W_per_m_K": 4.9, "conductivity_in_100_nm_grains_W_per_m_K": 3.2, "conductivity_by_axis_within_one_100_nm_grain_W_per_m_K": {"a": 3.1, "b": 3.2, "c": 3.2}, "frequency_below_which_heat_is_carried_in_100_nm_grains_cm-1": {"50%": 63, "90%": 139}, "percent_of_heat_by_the_lowest_three_branches_in_100_nm_grains": 72, "lattice_thermal_diffusivity_mm2_per_s": 1.9, "isochoric_heat_capacity_MJ_per_m3_K": 2.59, "heat_carriers": {"median_free_path_nm": 61, "median_speed_km_per_s": 3.1, "median_lifetime_ps": 15, "percent_of_heat_capacity_that_carries_half_the_heat": 0.39}, "frequency_below_which_heat_is_carried_cm-1": {"50%": 55, "90%": 101}, "percent_of_heat_by_frequency_cm-1": {"0 to 40": 31, "40 to 60": 25, "60 to 80": 25, "80 to 100": 9, "100 to 120": 3, "120 to 140": 2, "140 to 160": 1, "over 160": 5}, "percent_of_heat_by_branch": {"1": 30, "2": 26, "3": 27, "4": 3, "5": 2, "6": 1, "7 to 120": 12}, "modes_that_carry_the_most_heat": [{"branch": 3, "at": "q = (0, 1/5, 0)", "equivalent_wavevectors": 2, "frequency_cm-1": 39, "speed_km_per_s": 6.1, "lifetime_ps": 39, "percent_of_heat": 4.5}, {"branch": 3, "at": "q = (1/3, 0, −1/5)", "equivalent_wavevectors": 2, "frequency_cm-1": 47, "speed_km_per_s": 6.1, "lifetime_ps": 21, "percent_of_heat": 3.2}, {"branch": 3, "at": "q = (1/3, 1/5, −1/5)", "equivalent_wavevectors": 4, "frequency_cm-1": 62, "speed_km_per_s": 6.1, "lifetime_ps": 12, "percent_of_heat": 2.9}, {"branch": 3, "at": "q = (0, 0, 1/5)", "equivalent_wavevectors": 2, "frequency_cm-1": 56, "speed_km_per_s": 6.0, "lifetime_ps": 16, "percent_of_heat": 2.8}, {"branch": 3, "at": "q = (0, 1/5, 1/5)", "equivalent_wavevectors": 4, "frequency_cm-1": 69, "speed_km_per_s": 6.0, "lifetime_ps": 10, "percent_of_heat": 2.8}, {"branch": 3, "at": "q = (1/3, 0, 0)", "equivalent_wavevectors": 2, "frequency_cm-1": 63, "speed_km_per_s": 5.9, "lifetime_ps": 18, "percent_of_heat": 2.7}, {"branch": 1, "at": "q = (1/3, 0, −1/5)", "equivalent_wavevectors": 2, "frequency_cm-1": 23, "speed_km_per_s": 3.1, "lifetime_ps": 69, "percent_of_heat": 2.7}, {"branch": 1, "at": "q = (1/3, 1/5, −1/5)", "equivalent_wavevectors": 4, "frequency_cm-1": 31, "speed_km_per_s": 3.0, "lifetime_ps": 42, "percent_of_heat": 2.6}], "heat_capacity_weighted_anharmonic_linewidth_percent_of_frequency": 3.1, "cubic_forces_at_classical_thermal_displacements_percent_of_harmonic": 20, "four_phonon_percent_of_heat_carrying_phonons_scattering": 4, "tunnelling_percent_of_conductivity": 16}, "ground_state": {"method": "r²SCAN", "program": "dft", "energy_above_hull_meV_per_atom": 1, "magnetic_order": "ferrimagnetic", "kind_of_order_is_decided_in_this_method": false}, "notes_on_the_results": {"notes": ["The direction of the lowest principal value lies 6° from a.", "The conductivity would be 4% higher without four-phonon scattering, and unchanged in the relaxation-time approximation.", "Our own correction for the longest sound waves, which phono3py's mesh samples poorly, gives 17% of the conductivity.", "The grains' walls are taken to scatter every phonon. The conductivity in grains includes 0.78 W/(m K) of tunnelling, which was calculated again with the walls' scattering added to the modes' widths. The values by axis within one grain include tunnelling.", "Tunnelling isn't calculated again for the mean values without four-phonon scattering and with one isotope of each element, but is held at 0.78 W/(m K).", "By the fitted force constants, the lowest optical mode at Γ is 98 cm⁻¹, with 76% of its kinetic energy on Gd (48% on Gd3 and 15% on Gd2) and 18% on Y (15% on Y5); and the lowest mode of the waves that double the cell, at q = (0, 0, 1/2), is 62 cm⁻¹, moving the atoms mostly along a, with 49% of its kinetic energy on Gd (20% on Gd3 and 15% on Gd2), 37% on Y (15% on Y6) and 13% on O. A mode can be low because its atoms are heavy, so these shares needn't show which atom is held most loosely.", "A separate calculation of its harmonic spectrum, by frozen waves, found no imaginary mode at its own wavevectors.", "The remaining notes are on the crystal's structure and ground state.", "The magnetic order is undecided, since the lowest states are too close to rank with confidence. Its opposed Gd moments are equal, as in an antiferromagnet, and it counts as ferrimagnetic only because no symmetry relates their sites."]}, "run_times": {"this_property": ["Drawing of randomly displaced supercells: 9 s on 4 vCPUs (AMD EPYC).", "r²SCAN single point, 146 runs (spin-polarised): from 30 s (120 atoms, 2 k-points) to 3.5 min (200 atoms, 4 k-points) on 16 vCPUs (AMD EPYC), summing to 3.4 h.", "PBEsol single point, 2 runs (40 atoms, spin-polarised): 26 s (24 k-points) and 62 s (4×4×4 k-mesh) on 16 vCPUs (AMD EPYC).", "PBEsol relaxation (40 atoms, 24 k-points, spin-polarised, 6 steps): 54 s on 16 vCPUs (AMD EPYC).", "PBEsol single point with band energies, 2 runs (40 atoms, 4×4×4 k-mesh, spin-polarised): 1.7 min (bands at 30 k-points) and 2.3 min (bands at 69 k-points) on 16 vCPUs (AMD EPYC).", "PBEsol DFPT permittivity and Born charges with their ground state (40 atoms, 24 k-points, further k-points of its own for the field's response, spin-polarised): 2.4 min on 16 vCPUs (AMD EPYC).", "phono3py and FourPhonon, phonon Boltzmann transport with three-phonon scattering and randomly sampled four-phonon processes, after a fit of force constants to given forces (40 atoms, 150 three-phonon q-points): 58 min on 16 vCPUs (Intel Xeon).", "Together these used 72 vCPU-hours."]}}